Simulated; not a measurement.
{"formula": "CdZnO2", "space_group": "P3m1", "property": "band gap under pressure", "method": {"name": "r²SCAN, from cells of slightly less and more volume with the shape and atoms relaxed, at 0 K", "program": "dft", "known_error": "In our tests of r²SCAN on nine mostly stiff crystals without moments, the gap's dE/d ln V was on average 1.0 eV from the measured one and its dE/dP 7 meV per GPa, though a soft crystal's error per GPa can be many times that."}, "notes": ["The remaining notes are on the crystal's structure and ground state.", "The gap of an oxide of Zn, Cd, In or tetravalent Sn in r²SCAN is often half the real one."], "caution": "Some of these results are doubtful; see the notes after them.", "values": {"gap_slope_with_pressure_meV_per_GPa": -0.6, "gap_slope_with_log_volume_eV": 0.07, "least_direct_gap_slope_with_log_volume_eV": 0.07, "hydrostatic_bulk_modulus_GPa": 118}, "structure": {"cell": {"a": 3.381, "c": 5.623}, "sites": [["Cd", "1a", 0, 0, 0], ["Zn", "1b", "1/3", "2/3", 0.4928], ["O", "1a", 0, 0, 0.391], ["O", "1b", "1/3", "2/3", 0.8371]], "relaxed_in": "r²SCAN", "starting_structure": "a calculated one from the Materials Project"}, "ground_state": {"method": "r²SCAN", "program": "dft", "energy_above_hull_meV_per_atom": 92, "band_gap_eV": 0.43, "magnetic_order": "none"}, "notes_on_the_results": {"notes": ["With 2% less and more volume (steps of 0.02 in ln V), and the shape and atoms relaxed, the pressure changes by +2.46 and −2.27 GPa, which is a bulk modulus of 118 GPa. Each 1% of volume changes a by 0.42% and c by 0.17%.", "The r²SCAN gap changes by −2 meV when squeezed and by +1 meV when stretched, so dE/d ln V is 0.07 eV and dE/dP is −0.6 meV per GPa.", "The gap stays direct, so the least direct gap has nearly the same slope.", "A slope of under 1 eV in the volume is within the method's error, so even its sign is unsure.", "The remaining notes are on the crystal's structure and ground state.", "Another structure of this formula, one from Alexandria in space group Pna2_1, lies 51 meV per atom below the crystal."]}, "run_times": {"this_property": ["r²SCAN relaxation in a fixed cell, 5 runs (4 atoms, 847 k-points): from 9 s (1 step) to 15 s (4 steps) on 4 vCPUs (AMD EPYC), summing to 60 s.", "r²SCAN single point with band energies, 3 runs (4 atoms, 450 k-points, bands at 68 k-points): 7 to 8 s each on 4 vCPUs (AMD EPYC), summing to 22 s.", "Together these used 5.5 vCPU-minutes."]}}